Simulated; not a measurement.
{"formula": "La3Fe4Al2", "space_group": "C2/m", "property": "electric field gradients and quadrupole couplings", "method": {"name": "r²SCAN", "program": "dft", "known_error": "In our tests on 74 crystals, none a known magnet or with a U, 83 quadrupole couplings lay typically 10% from the measured ones, but small ones can be far off, and in four salts with nearly degenerate d orbitals Fe's Mössbauer splittings were mostly 1.6 to 3 times too large."}, "notes": ["The gradients are for atoms at rest. Vzz is the tensor's principal value of largest size. A coupling is the size of eQVzz/h, for the isotope's tabulated quadrupole moment Q (Stone, IAEA, INDC(NDS)-0833, 2021). A site's number counts its element's sites in the structure's order.", "The gradients are those of the magnetic state, whose order, uneven filling of the orbitals or slight distortion can give a site a gradient or an asymmetry that the structure's symmetry forbids. Where it makes a site's atoms differ, the largest is given. An NQR line leaves out the hyperfine field of that order, which would split it.", "The remaining notes are on the crystal's structure and ground state.", "r²SCAN puts the magnetic metals Cr, Fe and Co too low in energy beside many of their compounds, so one that has been made can seem unstable, most of all where that element is among its competing phases.", "r²SCAN can give a metal moments that are too large, or that the real one lacks, and can choose the wrong order."], "caution": "Some of these results are doubtful; see the notes after them.", "values": {"sites": {"La1": {"Vzz_1e21_V_per_m2": -11.0, "asymmetry": 0.29, "isotope": "139La", "quadrupole_coupling_size_MHz": 54.8, "highest_NQR_line_MHz": 11.6}, "La2": {"Vzz_1e21_V_per_m2": -8.34, "asymmetry": 0.95, "isotope": "139La", "quadrupole_coupling_size_MHz": 41.6, "highest_NQR_line_MHz": 8.05}, "Fe1": {"Vzz_1e21_V_per_m2": -6.63, "asymmetry": 0.65}, "Fe2": {"Vzz_1e21_V_per_m2": 6.35, "asymmetry": 0.61}, "Al": {"Vzz_1e21_V_per_m2": 2.97, "asymmetry": 0.48, "Vzz_axis": "at 89° to its shortest bond (to Fe)", "isotope": "27Al", "quadrupole_coupling_size_MHz": 10.5, "highest_NQR_line_MHz": 3.03}}}, "structure": {"cell": {"a": 10.818, "b": 4.387, "c": 8.428, "beta": 101.41}, "sites": [["La", "2a", 0, 0, 0], ["La", "4i", 0.3754, 0, 0.6216], ["Fe", "4i", 0.0859, 0, 0.6454], ["Fe", "4i", 0.2408, 0, 0.9162], ["Al", "4i", 0.3245, 0, 0.2182]], "relaxed_in": "r²SCAN", "starting_structure": "a calculated one from the Open Quantum Materials Database"}, "ground_state": {"method": "r²SCAN", "program": "dft", "energy_above_hull_meV_per_atom": 194, "magnetic_order": "antiferromagnetic"}, "notes_on_the_results": {"notes": ["By Löwdin's projections, Al's p orbital along the axis of Vzz holds 0.83 electrons, and the two across it 0.93 each on average. These counts move charge from anions to cations, so they compare only between sites with like neighbours, and to about 0.03 electron. In our tests an imbalance of under 0.2 electron followed the gradient poorly.", "At La1, La2, Fe1 and Fe2, a coarser mesh of k-points may change the gradient by up to a quarter, or by 0.04 × 10²¹ V/m² where it is small.", "Where the asymmetry is near 1, Vzz's sign and axis say little.", "The remaining notes are on the crystal's structure and ground state.", "In its magnetic order, a distortion strains the crystal by up to 0.8% and shifts atoms by up to 0.04 Å, which is averaged out in the structure that is given."]}, "run_times": {"this_property": ["r²SCAN single point with electric field gradients, 2 runs (18 atoms, spin-polarised): 2.2 min (240 k-points) and 14 min (528 k-points) on 16 vCPUs (Intel Xeon).", "r²SCAN single point (18 atoms, 240 k-points, spin-polarised): 2.6 min on 16 vCPUs (Intel Xeon).", "Together these used 5.1 vCPU-hours."]}}